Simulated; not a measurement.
{"formula": "C12H32N2O20P4Sn6", "space_group": "P-1", "property": "refractive index and optical absorption", "method": {"name": "r²SCAN+rVV10 by independent particles, moved to HSE06's gap, without excitons, local fields, phonons or spin–orbit coupling", "program": "dft", "known_error": "In our tests on 54 crystals with direct gaps over 1.2 eV, it missed the refractive index measured below the gap by 3% on average, while Abbe numbers were about a quarter too high, and absorption near the edge was often only half the measured."}, "notes": ["Coordinates of k are in the reciprocal axes of the conventional cell.", "The remaining notes are on the crystal's structure and ground state.", "The gap in r²SCAN+rVV10 is typically 20 to 30% too narrow, by our tests."], "structure": {"cell": {"a": 6.712, "b": 10.74, "c": 11.439, "alpha": 88.31, "beta": 80.25, "gamma": 73.39}, "sites": [["N", "2i", 0.0546, 0.2101, 0.3268], ["H", "2i", 0.0291, 0.268, 0.2528], ["H", "2i", 0.051, 0.3772, 0.5725], ["H", "2i", 0.099, 0.8072, 0.5016], ["H", "2i", 0.1738, 0.0107, 0.3555], ["H", "2i", 0.1993, 0.4267, 0.3126], ["H", "2i", 0.2131, 0.0586, 0.2062], ["H", "2i", 0.2206, 0.5422, 0.6206], ["H", "2i", 0.268, 0.76, 0.6087], ["H", "2i", 0.2647, 0.1709, 0.447], ["H", "2i", 0.3053, 0.5785, 0.4725], ["H", "2i", 0.3572, 0.3777, 0.4233], ["H", "2i", 0.3799, 0.1904, 0.2981], ["H", "2i", 0.379, 0.9089, 0.4932], ["H", "2i", 0.4213, 0.0946, 0.5986], ["H", "2i", 0.4239, 0.817, 0.2886], ["H", "2i", 0.4319, 0.2524, 0.8259], ["Sn", "2i", 0.091, 0.695, 0.1762], ["Sn", "2i", 0.3361, 0.5814, 0.8785], ["Sn", "2i", 0.3287, 0.8956, 0.9786], ["C", "2i", 0.0205, 0.427, 0.4892], ["C", "2i", 0.0989, 0.072, 0.2882], ["C", "2i", 0.1327, 0.7445, 0.5772], ["C", "2i", 0.1716, 0.6026, 0.5455], ["C", "2i", 0.2137, 0.3711, 0.3942], ["C", "2i", 0.2453, 0.229, 0.3677], ["P", "2i", 0.1284, 0.9799, 0.7361], ["P", "2i", 0.2047, 0.3415, 0.0388], ["O", "2i", 0.0011, 0.6269, 0.8698], ["O", "2i", 0.0344, 0.0974, 0.8215], ["O", "2i", 0.1727, 0.3104, 0.9143], ["O", "2i", 0.2369, 0.0103, 0.6168], ["O", "2i", 0.2509, 0.7227, 0.0112], ["O", "2i", 0.2653, 0.8681, 0.8006], ["O", "2i", 0.2914, 0.4622, 0.0298], ["O", "2i", 0.3621, 0.2277, 0.0884], ["O", "2i", 0.4203, 0.7887, 0.208], ["O", "2i", 0.4695, 0.8602, 0.4232]], "relaxed_in": "r²SCAN+rVV10", "starting_structure": "a measured one from the Crystallography Open Database"}, "values": {"refractive_index_at_long_wavelengths": 1.76, "electronic_permittivity": 3.11, "refractive_index_at_589_nm": 1.8, "refractive_index_at_589_nm_by_polarisation": {"at 46° from b": 1.79, "at 37° from c": 1.8, "at 17° from a": 1.82}, "birefringence_at_long_wavelengths": 0.021, "birefringence_at_589_nm": 0.028, "abbe_number": 29, "onset_of_direct_absorption_at_1_per_μm_eV": 4.55, "onset_above_band_gap_eV": 0.0, "onset_of_direct_absorption_at_10_per_μm_eV": 4.55, "direct_absorption_at_589_nm_per_μm": 0, "efficiency_of_an_ideal_solar_cell_0.5_μm_thick_by_direct_absorption_percent": 0.0}, "ground_state": {"method": "r²SCAN+rVV10", "program": "dft", "energy_above_hull_meV_per_atom": 78, "magnetic_order": "none"}, "notes_on_the_results": {"notes": ["Every transition is moved up by 0.65 eV, which makes the least direct gap 4.55 eV, as in HSE06. That is also its band gap.", "The transition across r²SCAN+rVV10's least direct gap, at the zone-boundary point k = (0, 0.5, 0), is allowed: its Kane energy 2|p|²/m is 2.26 eV, as a mean over polarisations.", "Some polarisation reaches 1 per μm at 4.55 eV, and at 4.86 eV all of them do, a spread of 0.30 eV. The first polarisation lies at 9° from a and the last at 50° from b, 75° apart.", "Up to 12 eV, the mean ε₂, smoothed by 0.1 eV, has peaks of 1.0 at 4.7 eV, 2.6 at 6.6 eV and 2.0 at 9.3 eV.", "The onsets share the error of HSE06's gap. In our tests on crystals other than halides to which it gave 4 to 6 eV, HSE06 missed 14 measured band gaps by 0.4 eV on average, nearly always too narrow, and 28 edges of absorption by as much, either way."]}, "run_times": {"this_property": ["HSE06 single point with band energies (76 atoms, 12 k-points, bands at 7 k-points): 43 s on 32 vCPUs (AMD EPYC).", "r²SCAN+rVV10 single point with independent-particle optics (76 atoms, 24 k-points, 12-point k-mesh for the optics, 343 bands, k·p interpolation between the k-points): 74 s on 16 vCPUs (AMD EPYC).", "r²SCAN+rVV10 single point with independent-particle optics (76 atoms, 24 k-points, 1 k-point for the optics, 116 empty bands): 47 s on 16 vCPUs (AMD EPYC).", "Together these used 55 vCPU-minutes."]}}